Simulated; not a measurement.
{"formula": "Y8As4PSe3", "space_group": "R-3m", "property": "optical response and colour of a metal", "method": {"name": "r²SCAN", "program": "dft", "known_error": "In our tests on 21 metals, its reflectance near 633 nm missed the measured one by 4 percentage points in the median, but by 19 to 28 in copper, TiN and AuAl₂, and in an earlier test by 38 in VN."}, "notes": ["The spectrum is that of independent particles, without local fields or spin–orbit coupling. The free electrons' damping isn't calculated, but taken as 0.1 eV. The transitions between bands are smeared by 0.1 eV, and their lifetimes, which would smooth peaks and dips, are left out.", "A reflectance is a flat surface's at normal incidence, and the colour is that of its mirror reflection in daylight. They and ε are means over polarisations. The film is free-standing and has that mean ε, and the sunlight is AM1.5G. The sphere is far smaller than the wavelength, and a value for a range is a mean over photon energy.", "The lowest plasmon is taken as the first energy at which ε₁ rises through zero with an ε₂ under 2, or under 5 if that zero is sharp. The strongest peak of energy loss can lie far higher."], "values": {"unscreened_plasma_energy_of_free_electrons_eV": 4.44, "polarisation_of_plasmon_and_onset": "none, as they are those of the mean ε", "lowest_plasmon_eV": 1.46, "interband_onset_eV": null, "width_of_clear_window_above_plasmon_eV": 0.35, "reflectance_percent": {"450 nm": 31, "550 nm": 24, "633 nm": 22, "650 nm": 21}, "permittivity_at_633_nm": {"ε1": 6.5, "ε2": 3.0}, "interband_ε2": {"0.5 eV": 1.8, "0.75 eV": 0.65, "1 eV": 0.57, "1.25 eV": 0.51, "1.5 eV": 0.42, "2 eV": 3.0, "3 eV": 8.3, "5 eV": 8.9}, "colour_CIELAB": {"L*": 56, "a*": 0, "b*": -9, "C*": 9}, "sunlight_absorbed_by_an_opaque_piece_percent": 58, "daylight_through_a_10_nm_film_percent": 63, "width_of_hyperbolic_range_eV": 0.0, "absorption_of_a_small_sphere_in_water_um2_per_um3": {"400 to 700 nm": 8.5, "700 to 1350 nm": 21}, "mean_interband_ε2_from_800_to_2500_nm": 0.66}, "structure": {"cell": {"a": 8.18, "c": 20.02}, "sites": [["Y", "6c", 0, 0, 0.254], ["Y", "18h", 0.1626, 0.8374, 0.5848], ["As", "3a", 0, 0, 0], ["As", "9e", 0.5, 0, 0], ["P", "3b", 0, 0, 0.5], ["Se", "9d", 0.5, 0, 0.5]], "relaxed_in": "r²SCAN", "starting_structure": "a calculated one from the Alexandria database"}, "ground_state": {"method": "r²SCAN", "program": "dft", "energy_above_hull_meV_per_atom": 9, "magnetic_order": "none"}, "notes_on_the_results": {"notes": ["The free electrons' plasma energy is 4.44 eV (4.5 across c and 4.4 along c). With the transitions between bands, the lowest plasmon lies at 1.46 eV, where the mean ε₁ rises through zero and ε₂, with the free electrons' part, is 1.1. By axis, the lowest plasmons are: 1.46 eV across c and 1.47 eV along c.", "Up to 8 eV, the mean ε₂ of the transitions between bands has a local peak of 8.9 at 5.0 eV. It is already over 1 at 0.3 eV, the lowest energy that is looked at, so no onset is given. But it falls under 1 higher up. Counting only energies below 5 eV, it stays there longest from 0.63 eV, and that stretch ends at 1.81 eV. It stays under 1 from the plasmon up to 1.81 eV, which is a clear window of 0.35 eV.", "Between 0.5 and 5 eV, a small sphere of it in water absorbs with its most prominent peak at 1.27 eV, where its cross-section for each volume is 94 μm² per μm³ and ε is −3.5 + 1.4i. The sphere's plasmon needs ε₁ near −3.5 and a small ε₂.", "From 6.31 eV to 6.78 eV, ε₁ is negative for one polarisation and positive for another. But to count as hyperbolic it has to be larger in size than ε₂ in both, and no such range is 0.05 eV wide. Within that stretch it comes nearest at 6.36 eV, where ε is −0.16 + 8.4i across c and 0.13 + 7.4i along c."]}, "run_times": {"this_property": ["r²SCAN single point with independent-particle optics (16 atoms, 196 k-points, 98-point k-mesh for the optics, 250 bands, k·p interpolation between the k-points): 2.9 min on 4 vCPUs (AMD EPYC)."]}}